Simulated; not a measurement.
{"formula": "Cu10Te4S13", "space_group": "Cm", "property": "self-trapping of a carrier as a small polaron", "of": {"carrier": "hole"}, "method": {"name": "r²SCAN supercell at one k-point, searched from several distortions in PBEsol, with the carrier's self-interaction avoided by taking its energy from an orbital of the distorted, neutral cell and its forces from a run with a twentieth of it", "program": "VASP 6.6.1, with our DFT code for the permittivities", "known_error": "In 34 cases in oxides and halides, of which only three were free holes, it agreed with measurement on whether a carrier traps itself."}, "notes": ["Only a few of the crystal's bonds and sites were distorted, so a trap elsewhere isn't ruled out.", "The values leave out spin–orbit coupling.", "The remaining notes are on the crystal's structure and ground state.", "r²SCAN puts Cu's and Ag's filled d levels too high, so such a compound's gap is typically 0.6 to 1.1 eV too narrow, and can close."], "values": {"trapping_energy_eV": 0.0}, "structure": {"cell": {"a": 10.142, "b": 14.619, "c": 8.914, "beta": 124.49}, "sites": [["Cu", "2a", 0, 0, 0], ["Cu", "2a", 0.4311, 0, 0.9897], ["Cu", "4b", 0.0952, 0.3742, 0.7456], ["Cu", "4b", 0.2147, 0.2545, 0.4976], ["Cu", "4b", 0.3305, 0.1098, 0.2265], ["Cu", "4b", 0.3356, 0.3747, 0.2451], ["Te", "2a", 0.2112, 0, 0.5283], ["Te", "2a", 0.6991, 0, 0.4696], ["Te", "4b", 0.4698, 0.2646, 0.9831], ["S", "2a", 0.2286, 0, 0.02], ["S", "2a", 0.7419, 0, 0.7711], ["S", "2a", 0.9631, 0, 0.2229], ["S", "4b", 0.0781, 0.3867, 0.9921], ["S", "4b", 0.1995, 0.2363, 0.7438], ["S", "4b", 0.3419, 0.1263, 0.4807], ["S", "4b", 0.3693, 0.3747, 0.5203], ["S", "4b", 0.453, 0.2401, 0.2453]], "relaxed_in": "r²SCAN", "starting_structure": "a calculated one from the Open Quantum Materials Database"}, "ground_state": {"method": "r²SCAN", "program": "our DFT code", "energy_above_hull_meV_per_atom": 19, "magnetic_order": "none"}, "notes_on_the_results": {"notes": ["The supercell has 54 atoms, and its images lie 10.1 Å apart. In that cell, at one mean-value k-point, away from Γ, VASP relaxed eight starting distortions with PBEsol, in which none bound the hole, and then the likeliest of them with r²SCAN. In r²SCAN, at that k-point, the undistorted cell's highest filled orbital is 69% on Cu and 29% on S, counting only what lies within spheres about the atoms.", "No self-trapped hole was found. From the likeliest starting structure it spread too far to count as localised in both functionals, even when the forces that it exerts on the atoms were artificially increased. So the trapping energy is given as 0. A large polaron, wider than the cell, isn't ruled out.", "A starting distortion around a single atom was calculated for Cu, S and Te. A lower state may have been missed, since the starting structures covered two of the six sites of Cu and two of the eight sites of S."]}, "run_times": {"this_property": ["Our DFT code, r²SCAN DFPT Γ-point phonons, permittivity and Born charges with their ground state (27 atoms, 45 k-points, 135-point k-mesh for the density and further k-points of its own for the field's response): 14 min on 16 vCPUs (AMD EPYC)."]}}